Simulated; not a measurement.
{"formula": "NaY(BH4)4", "space_group": "C222_1", "property": "electronic permittivity and Born charges", "method": {"name": "HSE06 perturbation theory, with the ions held, on the structure from r²SCAN", "program": "dft", "known_error": "In our tests of HSE06 on 19 crystals without moments, the electronic permittivity was typically 2% from the measured one, and at worst 35% too low."}, "notes": ["The indices and the reflectance, at normal incidence, hold well below the gap and above the vibrations, and the polarisability is by Clausius and Mossotti's relation. A single permittivity is a mean over directions, and the single index and the reflectance follow from the mean electronic permittivity. The principal indices are listed lowest first, and the birefringence is their spread.", "Tensors have x along a and y in the plane of a and b, and a Born tensor is that of the atom at its site's listed position, with a row for each direction of the field. An element's sites are numbered in the structure's order.", "The structure's stability wasn't tested in HSE06.", "The remaining notes are on the crystal's structure and ground state.", "The gap in r²SCAN is typically 20 to 30% too narrow, by our tests."], "structure": {"cell": {"a": 8.561, "b": 12.145, "c": 9.133}, "sites": [["Na", "4a", 0.0645, 0, 0], ["Y", "4b", 0, 0.6547, 0.25], ["B", "8c", 0.0019, 0.2276, 0.9698], ["B", "8c", 0.2382, 0.4614, 0.7508], ["H", "8c", -0.0003, 0.1729, 0.4211], ["H", "8c", 0.0314, 0.3241, 0.9998], ["H", "8c", 0.102, 0.1976, 0.8807], ["H", "8c", 0.125, 0.2255, 0.5942], ["H", "8c", 0.1411, 0.4948, 0.8395], ["H", "8c", 0.1438, 0.0149, 0.7433], ["H", "8c", 0.1755, 0.466, 0.6291], ["H", "8c", 0.236, 0.1362, 0.2764]], "relaxed_in": "r²SCAN", "starting_structure": "a calculated one from the Materials Project"}, "values": {"electronic_permittivity": 2.3, "refractive_index": 1.52, "principal_refractive_indices": [1.513, 1.513, 1.521], "birefringence": 0.008, "reflectance_below_the_gap": 0.042, "electronic_polarisability_Å3_per_formula_unit": 17.1, "electronic_permittivity_tensor": [[2.31, 0, 0], [0, 2.29, 0], [0, 0, 2.29]], "born_charges_e": [{"site": "Na", "mean": 1.18, "tensor": [[1.16, 0, 0], [0, 1.28, 0.17], [0, -0.13, 1.12]]}, {"site": "Y", "mean": 2.71, "tensor": [[2.76, 0, -0.04], [0, 2.71, 0], [0.04, 0, 2.67]]}, {"site": "B1", "mean": 0.08, "tensor": [[0.11, 0.01, 0], [-0.04, 0.03, -0.01], [0, 0.02, 0.1]]}, {"site": "B2", "mean": 0.1, "tensor": [[0.11, 0.06, -0.01], [-0.02, 0.09, -0.01], [0.04, 0, 0.1]]}, {"site": "H1", "mean": -0.18, "tensor": [[-0.05, -0.02, -0.01], [-0.01, -0.24, -0.19], [-0.01, -0.19, -0.27]]}, {"site": "H2", "mean": -0.27, "tensor": [[-0.11, -0.03, -0.01], [-0.03, -0.46, 0.04], [0.01, 0.16, -0.25]]}, {"site": "H3", "mean": -0.29, "tensor": [[-0.23, 0.08, 0.09], [0.05, -0.24, 0.11], [0.16, 0.07, -0.4]]}, {"site": "H4", "mean": -0.28, "tensor": [[-0.27, 0.01, -0.1], [-0.04, -0.2, -0.15], [-0.18, -0.12, -0.35]]}, {"site": "H5", "mean": -0.28, "tensor": [[-0.44, -0.06, 0.18], [-0.1, -0.18, 0], [0.11, -0.05, -0.22]]}, {"site": "H6", "mean": -0.23, "tensor": [[-0.43, 0.22, -0.02], [0.19, -0.16, 0], [0, 0, -0.11]]}, {"site": "H7", "mean": -0.31, "tensor": [[-0.37, -0.12, -0.13], [-0.14, -0.19, 0], [-0.08, 0.04, -0.38]]}, {"site": "H8", "mean": -0.28, "tensor": [[-0.28, -0.21, -0.03], [-0.07, -0.44, -0.05], [-0.01, -0.04, -0.11]]}]}, "ground_state": {"method": "r²SCAN", "program": "dft", "energy_above_hull_meV_per_atom": 14, "magnetic_order": "none"}, "run_times": {"this_property": ["HSE06 single point (44 atoms, 8 k-points): 16 s on 16 vCPUs (AMD EPYC).", "HSE06 DFPT permittivity and Born charges with their ground state (44 atoms, 8 k-points, further k-points of its own for the field's response): 45 s on 16 vCPUs (AMD EPYC).", "Together these used 16 vCPU-minutes."]}}